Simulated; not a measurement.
{"material": "amorphous Pb₁₀Te₉₀ oxide", "nominal_atomic_percent": {"O": 65.52, "Pb": 3.45, "Te": 31.03}, "how_its_cells_were_made": "The learned potential PET-MAD-S 1.6 cooled 6 melts of about 100 atoms (starting temperature 2600 to 3000 K) at 57 to 67 K/ps, with its pressure corrected to DFT's, to 45% of their starting temperature, and then to 300 K in a few ps. VASP, in r²SCAN+rVV10 without spin, then relaxed each glass's atoms and volume at 0 K. Springs kept the hot anions from pairing. So fast a quench leaves more disorder than a real glass has, and the composition may really crystallise or unmix.", "cell": "Number 6 of 6. One cell's values scatter about the glass's.", "atoms_in_the_cell": {"O": 66, "Pb": 4, "Te": 31}, "structure": {"method": "A learned potential's quench, last relaxed in r²SCAN+rVV10 by our DFT code.", "cubic_cell_side_angstrom": 11.852, "positions_angstrom": {"O": [[8.07, 8.46, 6.24], [7.25, 11.3, 5.16], [5.43, 2.4, 11.29], [8.15, 7.15, 9.21], [7.82, 3.07, 8.87], [0.75, 6.8, 1.95], [1.28, 11.57, 1.34], [9.58, 9.3, 2.68], [4.04, 0.5, 1.44], [5.01, 6.53, 4.16], [6.8, 3.62, 6.53], [7.7, 3.43, 0.87], [7.6, 2.27, 4.5], [3.98, 9.92, 8.21], [8.24, 0.5, 7.65], [2.94, 4.42, 3.15], [4.86, 3.3, 4.86], [3.69, 8.99, 3.77], [1.15, 1.05, 8.41], [9.76, 5.47, 10.97], [11.46, 10.86, 5.18], [5.2, 4.22, 8.62], [6.58, 0.03, 0.49], [1.48, 11.04, 10.64], [6.84, 9.19, 11.51], [8.04, 1.08, 10.37], [10.64, 2.58, 8.53], [3.33, 2.49, 7.68], [0.84, 3.72, 10.39], [4.27, 8.28, 10.77], [11.39, 7.97, 4.07], [9.85, 5.13, 7.61], [2.6, 4.97, 8.4], [2.37, 5.99, 10.97], [5.34, 0.51, 3.75], [1.08, 9.72, 3.29], [2.25, 0.09, 6.0], [8.76, 9.75, 8.6], [10.64, 1.67, 1.35], [2.35, 6.74, 4.71], [2.9, 9.4, 1.22], [5.25, 7.76, 1.54], [6.51, 11.11, 9.67], [5.31, 7.67, 7.12], [11.42, 9.67, 9.18], [7.02, 5.1, 10.42], [9.75, 8.3, 10.79], [10.22, 7.02, 1.38], [10.92, 8.66, 6.53], [6.97, 6.06, 5.83], [11.19, 3.3, 5.92], [10.18, 1.33, 4.57], [0.95, 1.17, 3.69], [11.15, 4.36, 1.28], [4.84, 0.63, 6.54], [8.95, 4.27, 4.85], [0.8, 8.37, 11.24], [5.33, 3.1, 2.19], [2.9, 1.52, 11.09], [1.48, 2.49, 1.39], [6.48, 10.27, 7.2], [0.26, 5.82, 6.16], [2.14, 3.94, 5.8], [10.8, 0.45, 10.27], [7.74, 7.35, 3.75], [6.88, 9.91, 2.73]], "Pb": [[7.52, 0.39, 2.87], [9.59, 2.87, 11.16], [2.35, 7.86, 9.66], [9.62, 6.63, 5.59]], "Te": [[3.79, 4.23, 7.06], [7.02, 4.72, 8.32], [11.41, 8.47, 2.18], [5.58, 9.05, 8.46], [0.46, 9.12, 5.4], [4.89, 9.21, 0.41], [7.9, 8.46, 2.22], [11.72, 2.74, 2.37], [11.13, 0.75, 8.48], [1.19, 1.02, 11.76], [11.59, 5.99, 0.42], [7.72, 10.94, 11.12], [2.58, 4.27, 10.29], [3.82, 2.78, 3.36], [9.92, 8.27, 8.9], [5.99, 3.9, 0.5], [1.28, 5.18, 4.63], [8.24, 6.59, 11.02], [8.37, 10.36, 6.67], [11.78, 10.02, 11.03], [9.19, 2.56, 5.72], [2.58, 10.68, 2.57], [4.65, 0.6, 11.58], [5.32, 11.2, 5.2], [6.97, 1.24, 8.81], [6.84, 4.13, 4.68], [6.29, 7.73, 5.28], [0.21, 0.84, 5.34], [11.5, 4.3, 7.54], [3.09, 0.53, 7.62], [3.62, 7.25, 3.1]]}}, "density": {"method": "The volume that VASP's r²SCAN+rVV10 gave after the learned potential's quench.", "known_error": "It was 4% from the measured density (root mean square) in 45 oxide glasses and dense films.", "g_per_cm3": 5.82}, "thermal_conductivity": {"method": "Calculated by the harmonic theory of Allen and Feldman, in r²SCAN+rVV10 without spin, by our plane-wave PAW DFT code. That relaxed the cell's atoms again at its volume, to 0.003 eV/Å, and found its force constants by perturbation theory, at 500 eV and Γ. They were interpolated to 4×4×4 wavevectors, with the long-ranged forces of the Born charges. A mode's diffusivity sums its couplings to the others by the heat flux, and we gave that sum's delta function a Gaussian's standard deviation of 0.86 meV, which is four spacings of the lower half of the modes. The modes have Bose–Einstein statistics, and the structure is frozen at every temperature. Anharmonicity, the long free paths of sound waves, any electrons' heat and a film's interfaces are left out.", "known_error": "It usually reads low, and it failed its check on films. For about 55 bulk oxide glasses at room temperature, it gave a median 0.8 of the measured value, and 0.65 to 1.1 for eight in ten. About a quarter of those were measured as diffusivities, which we multiplied by our own heat capacities. For 19 oxide and nitride films the median was 0.8 too, but that range was 0.5 to 1.6, and it predicted the changes between one laboratory's films no better than assuming none. In–Zn and In–Ga–Zn oxides read 0.45 to 0.75, and no oxide of Hf or Zr could be checked. Other temperatures are nearly unchecked, and the cold values can be much lower still, as Si₃N₄'s was at 100 K.", "at_300_k_w_per_m_k": 0.477, "along_x_y_and_z_at_300_k_w_per_m_k": [0.49, 0.499, 0.443], "by_temperature_w_per_m_k": {"100 K": 0.275, "150 K": 0.355, "200 K": 0.41, "250 K": 0.45, "300 K": 0.477, "400 K": 0.512, "500 K": 0.532, "600 K": 0.543}}, "dielectric_response": {"method": "Perturbation theory in r²SCAN+rVV10 by our DFT code, on a shifted 2×2×2 mesh, with the ions' part from the harmonic modes at Γ. One soft mode can dominate that part in a cell.", "known_error": "These weren't themselves checked against measurements. In 356 oxide cells both constants were a median 2% above those of a method in VASP, whose static constant erred by about 25% against measured oxides. That one was 1.6 to 1.8 times too high for five of nine films with much La or Zr, and only 0.4 to 0.6 of the four highest measured constants, those of Nb₂O₅, SrTa₂O₆, LaLuO₃ and a bismuth borate.", "electronic_dielectric_constant": 4.56, "static_dielectric_constant": 24.6, "mean_born_charges_e": {"O": -2.21, "Pb": 3.37, "Te": 4.28}}, "run_times": ["r²SCAN+rVV10 relaxation, perturbation theory with a field and Allen–Feldman sums in our DFT code (101 atoms): 746 s on 16 vCPUs (AMD EPYC)."]}